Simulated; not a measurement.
{"formula": "Th3P2N2", "space_group": "R-3m", "property": "relaxed structure and formation energy", "method": {"name": "r²SCAN", "program": "our DFT code", "known_error": "On compounds other than oxides and halides in our tests, it missed measured formation enthalpies by 0.06 eV per atom and volumes by 1.6% on average. Its competing phases and elements may have used any of our builds. Put on one zero, their energies agreed within 0.13 meV per atom in nine of ten, but about one magnetic run in fifty ended in another state."}, "notes": ["A learned potential took the relaxation's first steps, and DFT finished it. No distortion of lower symmetry was looked for, except any that an order of spins or orbitals brings, so the crystal may be unstable against one.", "The values with spin–orbit coupling rest on a further run, with no atom moved. All the others leave it out. In our tests on ThN and ThTe, the coupling raised the formation energy by 0.01 eV per atom in our DFT code, but by 0.06 and 0.03 in VASP.", "The hull is built from a list of measured and predicted phases of these elements, in the same method. Most of those were relaxed by a learned potential and then loosely by DFT, which in a few left the potential's cell as it was.", "In our tests the cohesive energies of Th to Cm missed by up to 1 eV per atom.", "A label such as Th1 counts that element's sites, in the structure's order.", "The formation energy is relative to fcc Th, black P (measured enthalpies usually start from red P or else from white P, which lies higher) and N₂ molecules.", "Thorium has no stable isotope, so this crystal is radioactive.", "The gap in r²SCAN is typically 20 to 30% too narrow, by our tests."], "values": {"formation_energy_eV_per_atom": -1.853, "energy_above_hull_meV_per_atom": 0, "cohesive_energy_eV_per_atom": 6.74, "band_gap_eV": 1.17, "gap_is_direct": false, "least_direct_gap_eV": 1.5, "density_g_per_cm3": 8.61, "volume_Å3_per_atom": 21.65, "magnetic_order": "none", "formation_energy_with_spin_orbit_eV_per_atom": -1.854, "band_gap_with_spin_orbit_eV": 1.12, "least_direct_gap_with_spin_orbit_eV": 1.37, "dimensions_of_bonding": 3, "is_polar": false, "nearest_neighbours_Å": {"Th–N": 2.36, "Th–P": 2.88}, "neighbours": {"Th1": "6 P at 2.88 Å [ThP₆ octahedron]", "Th2": "4 N (1 at 2.36 and 3 at 2.42 Å) and 3 P at 3.18 Å", "P": "6 Th (3 at 2.88 and 3 at 3.18 Å)", "N": "4 Th (1 at 2.36 and 3 at 2.42 Å)"}, "shortest_distances_of_other_pairs_Å": {"Th–Th": 3.74}, "lowest_mixture_of_other_formulas": [{"formula": "Th4P3N2", "space_group": "C2/m", "share_of_atoms": 0.735, "formation_energy_eV_per_atom": -1.772, "structure_is_from": "Alexandria"}, {"formula": "Th3PN3", "space_group": "R-3", "share_of_atoms": 0.214, "formation_energy_eV_per_atom": -1.825, "structure_is_from": "Alexandria"}, {"formula": "ThPN3", "space_group": "Cmcm", "share_of_atoms": 0.051, "formation_energy_eV_per_atom": -1.52, "structure_is_by_analogy": true}], "energy_above_that_mixture_meV_per_atom": -83}, "structure": {"cell": {"a": 4.091, "c": 31.369}, "sites": [["Th", "3a", 0, 0, 0], ["Th", "6c", 0, 0, 0.2129], ["P", "6c", 0, 0, 0.3861], ["N", "6c", 0, 0, 0.1378]], "relaxed_in": "r²SCAN", "before_relaxation": {"source": "a calculated one, made by putting other elements into a structure from the Materials Project or the Crystallography Open Database and relaxing it with the learned potential PET-OMat", "space_group": "R-3m", "cell": {"a": 4.08, "c": 31.308}, "sites": [["Th", "3a", 0, 0, 0], ["Th", "6c", 0, 0, 0.2133], ["P", "6c", 0, 0, 0.3863], ["N", "6c", 0, 0, 0.1376]]}}, "notes_on_the_results": {"notes": ["Through its 6 P, Th1 shares edges with 12 Th, and corners with 6 Th (Th–P–Th 173°). Through its 3 P and 4 N, Th2 shares edges with 12 Th, and corners with 3 Th.", "Another structure of this formula, one built by analogy with a form of Th₃Sb₂N₂, in space group C2/m, lies 58 meV per atom above the crystal.", "The relaxed crystal is itself among the listed phases, one from our own calculations.", "No moments survive from a start with parallel spins.", "The band gap is indirect, from Γ to the zone-boundary point k = (0, 0.5, 1). The least direct gap lies at the zone-boundary point k = (0, 0.5, 1). Here k is in the reciprocal axes of the conventional cell."]}, "run_times": {"relaxation_and_ground_state": ["Our DFT code, r²SCAN single point, 3 runs (7 atoms): from 6 s (49 k-points) to 13 s (338 k-points) on 4 vCPUs (Intel Xeon), summing to 30 s.", "Our DFT code, r²SCAN relaxation (7 atoms, 100 k-points, 6 steps): 14 s on 4 vCPUs (Intel Xeon).", "Our DFT code, r²SCAN single point with band energies, 2 runs (7 atoms, 100 k-points): 8 s (bands at 16 k-points) and 10 s (bands at 60 k-points) on 4 vCPUs (Intel Xeon).", "Our DFT code, r²SCAN+SOC single point with band energies (7 atoms, 49 k-points, bands at 9 k-points): 12 s on 4 vCPUs (Intel Xeon).", "Together these used 4.9 vCPU-minutes."]}}